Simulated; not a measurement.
{"material": "amorphous SiO₂/largely crystalline HfO₂ with an oxide layer of 75% La and 25% Mg", "family": "dipole layers between amorphous silica and largely crystalline hafnia", "design": {"dopant": "La", "codopant": "Mg", "share": 25}, "added_cations_1e14_per_cm2": {"La": 5.44, "Mg": 1.81}, "method": "Learned potentials made this structure. NEP89 quenched the two films, and PET-MAD relaxed them, and then, with every mass set to 25 u, melted the middle of the stack at 5000 K, held it at 3200 K for 4.5 ps, cooled it to 1400 K in 9 ps and then to 100 K, and relaxed it. r²SCAN at 500 eV (PAW, Γ point, dipole correction) then relaxed it for up to 12 steps, towards 0.12 eV/Å. Atoms tagged 0 stayed where the potentials put them, and those tagged 2 moved as one body. The undoped stacks' and crystalline oxides' values were calculated beforehand in the DFT code, with the same PAW files. A threshold shift is the vacuum step of a blank, which is the same stack with a layer of HfO₂, less this stack's.", "check_against_measurements": "This method missed its check: for six elements, differences between mean shifts were 0.32 V off, where 0.25 was allowed and predicting no change gives 0.44. That supports a large change's direction, and not its size. The other quantities are unchecked.", "limits": "There is no silicon channel, gate metal or fixed charge, and the layer was put at the interface by hand. The potentials have no explicit long-range electrostatics. PET-MAD's energies favour large dipoles more than r²SCAN's do, so it probably exaggerates differences between layers. The slab's free faces can set its gap. The melt's height is fixed by an assumed volume for each oxide, which the added thickness mostly repeats.", "note": "This is one small glass. Its step scatters from glass to glass by 0.6 to 1.2 V, depending on the layer, so only the mean of many is a prediction. A state's shares are as the DFT code divides it among the atoms, and another division would give other shares.", "zero_of_the_shifts": "The blank only adds HfO₂ to HfO₂, which should shift nothing, yet its vacuum step lies 0.26 ± 0.05 V from that of the stack with no layer, for an unknown cause. So the zero of these shifts is unsure by about that much, and those from the blank were mostly more negative than the measured ones.", "threshold_shift_of_all_cells_V": {"mean": -0.544, "standard_error": 0.069, "cells": 126, "mean_from_the_stack_with_no_layer": -0.279}, "r2SCAN": {"vacuum_step_hafnia_less_silica_eV": -1.519, "slab_gap_eV": 4.177, "highest_filled_state_shares": {"O": 0.95, "Si": 0.04, "Hf": 0.0, "La": 0.0, "Mg": 0.01}, "lowest_empty_state_shares": {"O": 0.4, "Si": 0.0, "Hf": 0.59, "La": 0.0, "Mg": 0.0}, "threshold_shift_V": -0.04, "largest_force_left_eV_per_angstrom": 0.218, "dopants": {"La": {"effective_coordination_number": 5.67, "oxygen_bond_angstrom": 2.465, "share_of_its_oxygens_on_Si": 0.45, "share_of_its_oxygens_on_Hf": 0.66}, "Mg": {"effective_coordination_number": 4.45, "oxygen_bond_angstrom": 2.099, "share_of_its_oxygens_on_Si": 0.5, "share_of_its_oxygens_on_Hf": 0.5}}, "Si_O_Si_bridges": 42, "oxygens_on_one_Si": 12, "O_O_bonds": 0}, "structure_from_the_learned_potentials": {"cell_angstrom": [10.5, 10.5, 29.0], "elements": "O O Si O O O O Si Si O O Si O O O Si O O Si Si Si O O Si O O O Si O O Si Si O O O O O Si Si O O O Si Si O O Si O O Si O O O O O O O O O Si O Si Si O O O O Si Si O O Si O Hf O Hf O Hf Hf O O Hf Hf O O O O Hf O O O O O O O Hf O Hf O Hf O Hf O O Hf O O Hf O O O Hf O Hf O O O O O Hf O O O Hf O O O O Hf Hf O Hf Hf Hf O O O Hf O O O O O Hf O O La O La La La O La O O O O La O O Mg Mg O", "tags": "0111010001010011100100100000110011000100101011101110101000011010111101111122111211212222112221121111121221112222222211111211121212211212222112221111111111111111111", "positions_angstrom": [[2.293, 9.936, 7.095], [7.877, 0.631, 9.958], [5.352, 8.936, 11.08], [2.786, 5.385, 10.864], [10.026, 10.475, 7.301], [9.292, 8.603, 10.766], [7.614, 9.796, 5.992], [3.198, 8.731, 6.501], [0.568, 2.601, 8.568], [6.309, 2.703, 11.363], [9.346, 1.275, 5.204], [7.397, 2.955, 12.57], [1.461, 1.271, 8.576], [9.196, 4.045, 5.335], [5.366, 4.994, 10.525], [6.072, 6.24, 9.718], [8.948, 9.588, 13.239], [6.15, 9.936, 8.147], [1.002, 10.329, 7.995], [7.328, 5.998, 12.257], [3.392, 6.002, 7.377], [3.493, 7.612, 7.654], [7.934, 4.522, 12.634], [0.441, 7.893, 5.701], [5.853, 1.203, 6.186], [0.282, 7.858, 7.342], [1.754, 5.787, 7.444], [6.083, 5.442, 6.643], [7.432, 6.274, 10.62], [5.358, 10.427, 10.431], [0.398, 6.431, 8.153], [9.341, 2.633, 6.124], [5.29, 7.642, 10.083], [3.771, 2.988, 10.283], [2.081, 8.043, 5.429], [0.166, 2.857, 7.026], [4.703, 9.292, 6.019], [2.926, 4.299, 9.702], [6.062, 10.117, 6.531], [10.09, 9.16, 5.12], [4.411, 3.813, 12.768], [6.029, 2.026, 8.646], [1.597, 3.279, 15.667], [9.2, 10.286, 5.895], [0.938, 9.361, 9.294], [1.461, 3.789, 9.19], [2.563, 8.463, 12.637], [9.614, 5.577, 7.557], [10.403, 0.568, 11.148], [4.933, 3.554, 11.251], [9.716, 2.483, 9.481], [6.267, 6.156, 8.086], [3.997, 8.896, 11.995], [4.55, 5.86, 6.176], [6.834, 2.455, 13.965], [10.116, 6.56, 5.189], [7.469, 5.895, 5.87], [5.995, 3.833, 6.647], [8.076, 2.392, 7.104], [6.373, 0.563, 9.325], [1.892, 9.583, 13.62], [9.087, 5.544, 5.98], [9.179, 1.413, 10.573], [3.85, 4.76, 8.347], [2.73, 7.032, 13.369], [1.286, 8.202, 11.628], [6.779, 8.862, 11.881], [0.327, 8.322, 10.325], [6.465, 2.39, 7.129], [5.95, 6.237, 13.042], [0.333, 6.796, 9.702], [8.376, 8.617, 12.098], [6.408, 4.666, 20.302], [8.308, 9.134, 19.381], [4.728, 0.554, 21.871], [8.22, 1.816, 23.45], [1.488, 10.2, 17.912], [1.422, 5.735, 19.733], [1.741, 9.62, 15.698], [6.466, 2.967, 23.879], [3.668, 10.454, 15.376], [4.914, 9.427, 16.582], [9.966, 4.402, 22.348], [5.574, 2.245, 19.278], [4.727, 5.804, 21.865], [9.973, 0.526, 23.824], [1.217, 0.56, 21.866], [4.722, 7.064, 23.447], [10.455, 10.48, 15.427], [6.216, 7.923, 16.149], [9.976, 8.217, 23.877], [8.223, 8.532, 22.064], [4.725, 8.531, 22.058], [4.884, 0.66, 17.675], [5.72, 3.176, 16.575], [4.721, 1.816, 23.45], [4.566, 8.926, 18.614], [4.122, 3.525, 18.356], [6.44, 9.769, 20.264], [8.1, 5.326, 19.717], [4.989, 5.305, 17.952], [1.218, 1.817, 23.449], [1.153, 4.693, 14.975], [1.217, 3.284, 22.057], [1.219, 7.067, 23.444], [2.855, 9.847, 20.242], [10.411, 2.123, 19.505], [6.671, 1.707, 17.567], [6.477, 0.526, 23.822], [4.72, 3.278, 22.055], [2.97, 5.774, 23.809], [9.973, 9.654, 22.35], [8.216, 5.81, 21.867], [2.969, 4.397, 22.345], [8.218, 3.283, 22.059], [1.212, 5.807, 21.864], [8.09, 3.033, 18.618], [2.97, 4.441, 19.907], [7.543, 7.198, 19.54], [2.463, 8.532, 18.608], [8.854, 6.552, 15.449], [2.97, 8.214, 23.875], [8.978, 8.37, 17.633], [4.658, 0.37, 19.668], [10.018, 4.715, 20.174], [6.471, 5.774, 23.823], [2.892, 7.089, 19.942], [6.47, 8.216, 23.88], [10.006, 3.526, 18.114], [6.476, 9.65, 22.353], [8.228, 0.559, 21.868], [1.322, 0.751, 19.663], [10.098, 6.771, 17.086], [6.469, 4.401, 22.349], [2.993, 1.769, 19.37], [9.968, 2.968, 23.877], [2.97, 0.525, 23.817], [8.222, 7.064, 23.451], [2.969, 2.966, 23.875], [8.682, 5.321, 17.741], [9.98, 9.838, 20.232], [1.222, 8.534, 22.053], [9.967, 5.776, 23.819], [2.973, 9.65, 22.35], [6.601, 0.256, 16.006], [0.27, 2.744, 16.501], [4.566, 2.149, 14.726], [8.006, 0.4, 18.495], [8.36, 9.284, 15.536], [0.384, 6.378, 13.799], [0.154, 0.951, 13.347], [0.718, 7.443, 18.749], [5.144, 6.777, 19.734], [1.982, 2.21, 14.497], [8.723, 2.156, 12.015], [2.942, 3.319, 16.666], [0.794, 5.096, 17.884], [6.689, 5.738, 16.027], [0.674, 7.798, 15.663], [8.518, 7.074, 12.735], [4.004, 5.786, 12.417], [8.524, 1.625, 20.06], [3.061, 8.323, 16.704]]}, "structure_after_r2SCAN": {"cell_angstrom": [10.5, 10.5, 29.0], "elements": "O O Si O O O O Si Si O O Si O O O Si O O Si Si Si O O Si O O O Si O O Si Si O O O O O Si Si O O O Si Si O O Si O O Si O O O O O O O O O Si O Si Si O O O O Si Si O O Si O Hf O Hf O Hf Hf O O Hf Hf O O O O Hf O O O O O O O Hf O Hf O Hf O Hf O O Hf O O Hf O O O Hf O Hf O O O O O Hf O O O Hf O O O O Hf Hf O Hf Hf Hf O O O Hf O O O O O Hf O O La O La La La O La O O O O La O O Mg Mg O", "tags": "0111010001010011100100100000110011000100101011101110101000011010111101111122111211212222112221121111121221112222222211111211121212211212222112221111111111111111111", "positions_angstrom": [[2.293, 9.936, 7.095], [7.916, 0.64, 9.947], [5.375, 8.986, 10.985], [2.76, 5.314, 10.911], [10.026, 10.475, 7.301], [9.269, 8.664, 10.645], [7.614, 9.796, 5.992], [3.198, 8.731, 6.501], [0.568, 2.601, 8.568], [6.482, 2.839, 11.341], [9.346, 1.275, 5.204], [7.637, 3.162, 12.47], [1.461, 1.271, 8.576], [9.196, 4.045, 5.335], [5.384, 5.09, 10.53], [6.108, 6.303, 9.693], [8.936, 9.737, 13.109], [6.15, 9.936, 8.147], [1.002, 10.329, 7.995], [7.533, 6.064, 12.142], [3.392, 6.002, 7.377], [3.493, 7.612, 7.654], [8.346, 4.649, 12.29], [0.441, 7.893, 5.701], [5.853, 1.203, 6.186], [0.282, 7.858, 7.342], [1.754, 5.787, 7.444], [6.083, 5.442, 6.643], [7.495, 6.384, 10.529], [5.392, 10.51, 10.426], [0.398, 6.431, 8.153], [9.341, 2.633, 6.124], [5.314, 7.699, 9.991], [3.896, 3.005, 10.239], [2.081, 8.043, 5.429], [0.166, 2.857, 7.026], [4.703, 9.292, 6.019], [2.955, 4.268, 9.709], [6.062, 10.117, 6.531], [10.09, 9.16, 5.12], [4.502, 3.793, 12.712], [6.029, 2.026, 8.646], [1.869, 3.146, 15.34], [9.2, 10.286, 5.895], [0.997, 9.336, 9.27], [1.494, 3.758, 9.2], [2.599, 8.442, 12.475], [9.614, 5.577, 7.557], [10.462, 0.545, 11.099], [5.049, 3.596, 11.208], [9.723, 2.498, 9.478], [6.267, 6.156, 8.086], [3.994, 8.931, 11.82], [4.55, 5.86, 6.176], [7.115, 3.012, 13.96], [10.116, 6.56, 5.189], [7.469, 5.895, 5.87], [5.995, 3.833, 6.647], [8.076, 2.392, 7.104], [6.418, 0.581, 9.306], [1.981, 9.613, 13.394], [9.087, 5.544, 5.98], [9.238, 1.399, 10.569], [3.85, 4.76, 8.347], [2.862, 7.032, 13.204], [1.261, 8.104, 11.567], [6.778, 8.871, 11.809], [0.305, 8.332, 10.276], [6.465, 2.39, 7.129], [6.193, 6.053, 13.004], [0.291, 6.783, 9.698], [8.393, 8.738, 12.003], [6.963, 4.139, 19.856], [8.774, 8.536, 18.901], [5.215, 0.103, 21.468], [8.707, 1.365, 23.047], [1.867, 9.725, 17.59], [1.88, 5.209, 19.318], [1.952, 9.208, 15.442], [6.953, 2.516, 23.476], [3.888, 10.068, 15.068], [5.208, 8.879, 16.126], [10.453, 3.95, 21.945], [6.026, 1.664, 18.831], [5.214, 5.352, 21.463], [10.46, 0.074, 23.421], [1.704, 0.108, 21.464], [5.209, 6.612, 23.044], [10.701, 10.154, 15.317], [6.574, 7.441, 15.761], [10.463, 7.765, 23.474], [8.71, 8.081, 21.661], [5.212, 8.079, 21.656], [5.309, 0.01, 17.296], [5.827, 2.514, 16.256], [5.208, 1.365, 23.047], [4.968, 8.325, 18.205], [4.57, 2.948, 17.922], [6.961, 9.384, 19.848], [8.582, 4.994, 19.365], [5.413, 4.752, 17.47], [1.705, 1.365, 23.046], [1.428, 4.661, 14.888], [1.704, 2.832, 21.654], [1.706, 6.616, 23.041], [3.323, 9.403, 19.848], [10.811, 1.604, 19.096], [7.027, 1.074, 16.998], [6.964, 0.074, 23.419], [5.207, 2.826, 21.652], [3.457, 5.323, 23.406], [10.46, 9.202, 21.948], [8.703, 5.358, 21.464], [3.456, 3.946, 21.942], [8.705, 2.831, 21.656], [1.699, 5.356, 21.461], [8.515, 2.206, 17.917], [3.503, 4.014, 19.517], [7.824, 6.768, 19.242], [2.872, 8.05, 18.259], [9.273, 5.857, 14.993], [3.457, 7.763, 23.472], [9.437, 7.584, 17.287], [5.176, -0.181, 19.278], [10.47, 4.244, 19.792], [6.958, 5.323, 23.42], [3.269, 6.642, 19.626], [6.957, 7.764, 23.478], [10.336, 2.979, 17.707], [6.963, 9.198, 21.95], [8.715, 0.107, 21.466], [1.802, 0.326, 19.297], [10.63, 6.063, 16.542], [6.956, 3.95, 21.947], [3.425, 1.335, 18.91], [10.455, 2.516, 23.474], [3.457, 0.073, 23.415], [8.709, 6.612, 23.048], [3.456, 2.514, 23.472], [9.138, 4.741, 17.41], [10.369, 9.394, 19.797], [1.71, 8.082, 21.65], [10.454, 5.324, 23.416], [3.46, 9.198, 21.947], [6.866, -0.223, 15.413], [0.489, 2.443, 15.928], [4.603, 1.8, 14.396], [8.367, -0.402, 17.788], [8.717, 8.749, 15.333], [0.547, 6.014, 13.273], [0.263, 0.888, 13.368], [1.217, 6.84, 18.213], [5.476, 6.155, 19.252], [2.245, 2.223, 14.041], [8.829, 2.151, 12.013], [3.212, 2.934, 16.286], [1.263, 4.457, 17.521], [7.022, 5.118, 15.492], [0.826, 7.475, 15.163], [8.609, 7.217, 12.678], [4.148, 5.754, 12.388], [8.961, 0.877, 19.475], [3.337, 7.846, 16.319]]}, "run_times": ["melt and quench of 2 cells with the learned potential PET-MAD, 64 runs (163 atoms): 2,056 to 5,463 s each on 4 vCPUs (AMD EPYC, Intel Xeon).", "r²SCAN relaxation, 126 runs (163 atoms): 130 to 1,142 s each on 16 vCPUs (AMD EPYC, Intel Xeon).", "HSE06 single point, 4 runs (163 atoms): 418 to 1,018 s each on 16 vCPUs (AMD EPYC, Intel Xeon)."]}